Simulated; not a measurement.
{"formula": "Ba2CuAsP", "space_group": "Pmmn", "property": "orbital make-up of the electronic states", "method": {"name": "r²SCAN+rVV10, with Löwdin's projections of the states", "program": "our DFT code", "known_error": "In our tests on 61 crystals, our DFT code and VASP agreed within 0.05 eV on a centre and 1 point on a share nine times in ten, but another choice of orbitals often changes a share by 10 to 60% of itself, and typically moves a centre by 0.1 eV, or by 0.3 for an early metal's d and 0.7 for a metal's p."}, "notes": ["Our DFT code projects the states on free atoms' orbitals, made orthogonal by Löwdin's method, and our own script averages over energy, so counts and shares are approximate.", "A shell's centre is the mean energy of the middle 80% of its filled states, over all its element's atoms, and its marks are the means around their 10% and 90% points. Its count includes its share of the bonds, so a formally empty shell has one too.", "Energies are from the Fermi level, and states are counted down to −12 eV, or −17 for Ba 5p, As 4s, As 4p and P 3p. A shell may have gaps between its marks, so its centre is a mean and needn't be a level. Weight in a distant band can pull a mark far out, and the centre too.", "Densities of states are of both spins, and are converged to about 5%, except beside narrow peaks and in dips. Those at the Fermi level are averaged over about 0.1 eV, so beside a steep edge they take in its tail.", "The rest of the states lies in shells that aren't named, such as most elements' outer s, or in no orbital, as between the atoms. Most metals' empty p shells aren't projected on, so their neighbours' counts and shares take in part of that weight.", "The empty d shell of Ba is projected on for the shares, and not for the counts.", "The d shell of Ba is wide enough to take in part of the neighbours' states, so its weight at the Fermi level can be too high.", "These states are calculated without spin–orbit coupling, which would split Ba 5p."], "values": {"filled_shells": {"Ba 5p": {"electrons_per_atom": 6.0, "centre_eV": -13.11, "lower_mark_eV": -13.5, "upper_mark_eV": -12.4}, "Cu 3d": {"electrons_per_atom": 9.7, "centre_eV": -2.82, "lower_mark_eV": -3.5, "upper_mark_eV": -1.6}, "As 4s": {"electrons_per_atom": 1.8, "centre_eV": -9.64, "lower_mark_eV": -10.8, "upper_mark_eV": -8.2}, "As 4p": {"electrons_per_atom": 4.6, "centre_eV": -1.45, "lower_mark_eV": -3.2, "upper_mark_eV": -0.4}, "P 3p": {"electrons_per_atom": 4.7, "centre_eV": -1.85, "lower_mark_eV": -4.0, "upper_mark_eV": -0.4}}, "states_at_the_fermi_level_per_eV_per_atom": 0.32, "mean_states_per_eV_per_atom_in_ranges_from_the_fermi_level": {"−1.5 to 0 eV": 0.94, "−0.3 to 0 eV": 0.55, "0 to 0.3 eV": 0.24, "0 to 1.5 eV": 0.18}, "shares_at_the_fermi_level_percent": {"As 4p": 37, "P 3p": 26, "Ba 5d": 17, "Cu 3d": 14, "As 4s": 1, "the rest": 6}, "states_at_the_fermi_level_per_eV_per_atom_of_its_element": {"Ba 5d": 0.14, "Cu 3d": 0.22, "As 4s": 0.009, "As 4p": 0.6, "P 3p": 0.41}}, "structure": {"origin_choice": 2, "cell": {"a": 4.081, "b": 8.784, "c": 7.951}, "sites": [["Ba", "4e", 0.25, 0.0256, 0.2453], ["Cu", "2a", 0.25, 0.25, 0.601], ["As", "2a", 0.25, 0.25, 0.8975], ["P", "2b", 0.25, 0.75, 0.5362]], "relaxed_in": "r²SCAN+rVV10", "starting_structure": "a calculated one from the Alexandria database"}, "ground_state": {"method": "r²SCAN+rVV10", "program": "our DFT code", "energy_above_hull_meV_per_atom": 61, "magnetic_order": "none"}, "notes_on_the_results": {"notes": ["Within 1.5 eV of the Fermi level the density of states, per eV and atom and averaged over about 0.1 eV, is highest (1.46) at −0.80 eV. It stays above half of that from −1.48 to −0.38 eV. Within 1.5 eV of the Fermi level it is lowest (0.068) at +1.00 eV."]}, "run_times": {"this_property": ["Our DFT code, r²SCAN+rVV10 single point with density of states, 2 runs (10 atoms, 180 k-points, 1,152-point k-mesh for the density of states): 30 to 35 s each on 16 vCPUs (AMD EPYC).", "Of these, the runs added for the analysis of the shells (methods run: r²SCAN+rVV10) used 8.0 vCPU-minutes.", "Of these, the runs added for the analysis of the Fermi level (methods run: r²SCAN+rVV10) used 9.3 vCPU-minutes.", "A calculation may also rest on runs that weren't added for it."]}}